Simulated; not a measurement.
{"formula": "Cs2USBr5", "space_group": "I4mm", "property": "Bader charges", "method": {"name": "r²SCAN+U (U = 1 eV on uranium), with Bader's analysis of the density", "program": "our DFT code", "known_error": "In our tests on over 100 crystals, our DFT code's and VASP's mean charges of an element differed by 0.01 e in the median, and by about 0.3 e at most, in perchlorates, where our DFT code's match a calculation with all the electrons."}, "notes": ["A Bader charge is not an oxidation state: in a salt it's usually smaller, and in an alloy it also counts how the atoms share the space.", "Our own script averages the atoms' charges, and gives any maximum of the density on a bond between two like atoms of a non-metal or metalloid to those atoms.", "The values leave out spin–orbit coupling.", "The remaining notes are on the crystal's structure and ground state.", "The ground state's moments on uranium are the spins alone, without the orbital moments that spin–orbit coupling brings. The real moments on uranium, and their order, may be quite different, or they may vanish.", "In our tests on UO₂, CeO₂ and CeF₃, the gap in r²SCAN+U was about 1 to 3 eV too narrow (against the measured gaps in Chen and Kaltsoyannis, J. Phys. Chem. C 126, 11426, 2022; Lukens et al., Chemical Science, 2023; and Itoh et al., Journal of Luminescence, 2009).", "With spin–orbit coupling a gap in r²SCAN+U is usually too narrow, so it needn't be nearer the real one than the gap without.", "r²SCAN+U can choose the wrong magnetic order, or give one to a crystal that really has none."], "structure": {"cell": {"a": 7.82, "c": 11.105}, "sites": [["Cs", "4b", 0, 0.5, 0], ["U", "2a", 0, 0, 0.2391], ["S", "2a", 0, 0, 0.0244], ["Br", "2a", 0, 0, 0.4885], ["Br", "8c", 0.2499, 0.2499, 0.2504]], "relaxed_in": "r²SCAN+U (U = 1 eV on uranium)", "starting_structure": "a calculated one from the Alexandria database"}, "values": {"mean_charges_e": {"Cs": 0.87, "U": 2.22, "S": -0.86, "Br": -0.62}, "mean_basin_volumes_Å3": {"Cs": 40.0, "U": 18.8, "S": 38.3, "Br": 40.2}}, "ground_state": {"method": "r²SCAN+U", "program": "our DFT code", "energy_above_hull_meV_per_atom": 65, "magnetic_order": "antiferromagnetic"}, "notes_on_the_results": {"notes": ["The remaining notes are on the crystal's structure and ground state.", "The spins lie 7.8 Å or more apart and hardly couple, so they would be paramagnetic at all but the lowest temperatures."]}, "run_times": {"this_property": ["Our DFT code, r²SCAN+U single point with Bader charges (18 atoms, 64 k-points, spin-polarised): 51 s on 16 vCPUs (Intel Xeon)."]}}